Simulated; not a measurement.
{"formula": "Bi(TeO3)I", "space_group": "P2_1/c", "property": "one free layer's structure and bands, and the energy to peel it off the crystal", "method": {"name": "r²SCAN+rVV10, with HSE06 for the gap that is marked so", "program": "dft", "known_error": "In our tests its exfoliation energies lay within the wide scatter of measurements for three crystals and 35% under the one measurement for a fourth, the gaps of 11 monolayers were on average a fifth narrower than tunnelling spectra give on a substrate (which itself narrows them), and the ionisation energies of three dichalcogenides were within 0.15 eV of the usual values on a substrate, so that with the narrow gaps their affinities came out 0.4 to 0.6 eV too large, while wide-gap BN's ionisation energy was 1.5 eV too small. Those tests were all without HSE06."}, "notes": ["X lies along the layer's a, and Y along its b.", "The layer's other figures leave out spin–orbit coupling.", "The shortest contact between the crystal's layers is I–O.", "The layer was relaxed with about 14 Å of vacuum between its images, keeping its symmetry, and wasn't tested for distortions or unstable vibrations. Its cell is converged to about 0.3% by its stress, with any steps made between relaxations in fixed cells.", "The space group and the ground state are the bulk crystal's, as are the sizes of the errors in the later notes, though their warnings about the method hold for the layer too.", "The remaining notes are on the crystal's structure and ground state.", "Without spin–orbit coupling, a wide gap in r²SCAN+rVV10 of an oxide of Bi is typically within about 10% of the measured edge of absorption.", "With spin–orbit coupling a gap in r²SCAN+rVV10 is usually too narrow, so it needn't be nearer the real one than the gap without."], "caution": "Some of these results are doubtful; see the notes after them.", "values": {"exfoliation_energy_meV_per_Å2": 20.0, "exfoliation_energy_meV_per_atom": 47, "layer_band_gap_eV": 2.92, "layer_gap_is_direct": null, "layer_least_direct_gap_eV": 2.92, "layer_least_direct_gap_at": "a point 0.9 of the way from Γ to X", "layer_band_gap_hse06_eV": 3.52, "layer_band_gap_with_spin_orbit_eV": 2.49, "layer_ionisation_energy_eV": 6.54, "layer_electron_affinity_eV": 3.62, "layer_magnetic_order": "none", "layer_thickness_between_outermost_nuclei_Å": 6.55, "layer_strain_when_freed_percent": {"least": -0.2, "greatest": -0.1}, "layer_spacing_in_the_crystal_Å": 8.8, "shortest_contact_between_layers_Å": 3.71}, "structure": {"free_layer": {"layer_group_in_its_standard_setting": "p2_1/b11", "cell": {"a": 7.071, "b": 8.001, "gamma": 90.0}, "columns": ["element", "x", "y", "height_Å"], "atoms": [["Bi", 0.1271, 0.6962, -0.881], ["Bi", 0.3729, 0.1962, -0.881], ["Bi", 0.6271, 0.8038, 0.881], ["Bi", 0.8729, 0.3038, 0.881], ["Te", 0.6749, 0.5607, -2.071], ["Te", 0.8251, 0.0607, -2.071], ["Te", 0.1749, 0.9393, 2.071], ["Te", 0.3251, 0.4393, 2.071], ["I", 0.1588, 0.4555, -3.277], ["I", 0.3412, 0.9555, -3.277], ["I", 0.6588, 0.0445, 3.277], ["I", 0.8412, 0.5445, 3.277], ["O", 0.6176, 0.3312, -1.903], ["O", 0.8824, 0.8312, -1.903], ["O", 0.006, 0.154, -0.926], ["O", 0.494, 0.654, -0.926], ["O", 0.6489, 0.0471, -0.615], ["O", 0.8511, 0.5471, -0.615], ["O", 0.1489, 0.4529, 0.615], ["O", 0.3511, 0.9529, 0.615], ["O", 0.506, 0.346, 0.926], ["O", 0.994, 0.846, 0.926], ["O", 0.1176, 0.1688, 1.903], ["O", 0.3824, 0.6688, 1.903]], "relaxed_in": "r²SCAN+rVV10"}, "bulk_crystal": {"cell": {"a": 9.074, "b": 7.078, "c": 8.014, "beta": 104.23}, "sites": [["Bi", "4e", 0.0951, 0.1265, 0.328], ["Te", "4e", 0.2371, 0.6784, 0.507], ["I", "4e", 0.3705, 0.1636, 0.6474], ["O", "4e", 0.0696, 0.6473, 0.9721], ["O", "4e", 0.1084, 0.0029, 0.8748], ["O", "4e", 0.2093, 0.6202, 0.7273]], "relaxed_in": "r²SCAN+rVV10", "starting_structure": "a calculated one from the Materials Project"}}, "ground_state": {"method": "r²SCAN+rVV10", "program": "dft", "energy_above_hull_meV_per_atom": 0, "magnetic_order": "none"}, "notes_on_the_results": {"notes": ["The layer's gap comes out indirect, with its valence top at a point 0.7 of the way from Γ to X and its conduction bottom at a point 0.9 of the way from Γ to X, but by under 0.1 eV, too little for the method to settle.", "In HSE06, by the DFT code, at the same positions and without spin–orbit coupling, the layer's gap is 3.52 eV, direct or nearly so. The crystal's gap in HSE06 is 3.30 eV.", "In the DFT code's r²SCAN+rVV10, the layer's gap is 2.49 eV with spin–orbit coupling and 2.92 eV without. The edges weren't searched for, so the gap with it may be narrower.", "The remaining notes are on the crystal's structure and ground state.", "Learned potentials relaxed some other structures of this formula and put them higher, and DFT didn't calculate them, so one may still be lower.", "The ground state's band edges weren't searched for again with spin–orbit coupling, so its gap with that may be too wide."]}, "run_times": {"this_property": ["r²SCAN+rVV10 single point, 10 runs (24 atoms): from 11 s to 21 s (both of those: 48 k-points) on 16 vCPUs (AMD EPYC), summing to 2.2 min.", "r²SCAN+rVV10 single point (24 atoms, 9 k-points, cell with vacuum): 28 s on 4 vCPUs (AMD EPYC).", "r²SCAN+rVV10 relaxation in a fixed cell, 4 runs (24 atoms, 12 k-points, cell with vacuum): from 18 s (6 steps) to 22 s (7 steps) on 16 vCPUs (AMD EPYC), summing to 81 s.", "r²SCAN+rVV10 single point with band energies, 4 runs (24 atoms, 12 k-points, cell with vacuum): from 30 s (bands at 25 k-points) to 47 s (bands at 55 k-points) on 16 vCPUs (AMD EPYC), summing to 2.5 min.", "HSE06 single point with band energies, 2 runs (24 atoms): 30 s (24 k-points, bands at 3 k-points) and 35 s (4 k-points, bands at 2 k-points, cell with vacuum) on 32 vCPUs (AMD EPYC).", "r²SCAN+rVV10+SOC single point with band energies (24 atoms, 9 k-points, bands at 16 k-points, cell with vacuum): 55 s on 16 vCPUs (AMD EPYC).", "Together these used 2.5 vCPU-hours."]}}